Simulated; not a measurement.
{"material": "NbB on AlAs(110)", "family": "metallic compounds on III–V and II–VI semiconductors", "design": {"semiconductor": "AlAs", "face": "(110)", "contact": "NbB"}, "name": "NbB on AlAs(110)", "semiconductor": "AlAs", "semiconductor_face": "(110)", "contact": "NbB", "contact_structure": "relaxed from COD 1511254", "contact_space_group": "Cmcm", "spin": "none, so any magnetic order is left out", "terminating_element": null, "segregated_element": null, "method": "Periodic cells of alternating semiconductor and contact, each with two interfaces and its own orientation of the contact, which takes the strain. The learned potential PET-MAD chose each cell's endings and arrangement. Our DFT code then relaxed all but the semiconductor's middle in r²SCAN (PAW, 480 eV). A barrier joins r²SCAN's Fermi level to the bulk's HSE06 band edges through the electrostatic potential in that middle, with spin–orbit coupling in the valence edge. It and the interface energy are means of the cell's two interfaces. The interface energy is against the bulk semiconductor and the strained contact, whose strain energy is the learned potential's, at the chemical potentials given, which are in the middle of any range that is left free, and against the pure element for any added atoms. That with no reservoir has each cell at the potentials that favour it least, of those that the two crystals allow. A relaxation has settled once its forces are under 0.12 eV/Å and the next step promises under 0.03 eV, or once they are under 0.35 eV/Å and two steps have gained under 0.03 eV.", "check_against_measurements": {"summary": "This method failed its comparison with measurements on such contacts. Against 47 published barriers of cleanly laid contacts on III–V crystals, nearly all pure metals and two on an antimony-covered face, it was 0.30 eV off (root mean square), and 0.19 eV too low on average. The difference between two contacts on one crystal was 0.22 eV off, which is worse than the 0.17 eV of predicting none, though the difference between two semiconductors under one metal did beat that. These compounds, the ordered alloys and interface energies are unchecked. So these values are this method's, and aren't known to be a real contact's.", "properties": {}}, "notes": ["arsenic's chemical potential is against its layers as r²SCAN relaxed them, which lie much further apart than in grey arsenic", "every interface is clean and at 0 K; the search lets the outer 3 to 4 Å of each crystal mix, which for a reactive metal can take up most or all of the contact, as that may be only 11 Å thick", "the search is short and can miss the lowest arrangement, and the barriers have no image lowering or band bending", "the k-mesh is shifted to leave out the zone's centre, so states at a band's very edge aren't sampled; a negative barrier means that the Fermi level lies in the band, and its size is rough", "VASP supplied the band edges' small steps from the k-mesh to the true extrema, and the spin–orbit shift"], "caution": "Some of these results are doubtful; see the notes after them.", "electron_barrier_eV": 0.86, "hole_barrier_eV": 1.13, "hse06_band_gap_eV": 1.99, "interface_energy_J_per_m2": 1.75, "interface_energy_with_no_reservoir_J_per_m2": 2.42, "values_are": "means over the cells", "cells_without_a_result": 0, "barrier_standard_error_eV": 0.13, "barrier_standard_error_is": "from these cells' scatter", "chemical_potentials_against_the_elements_eV": {"Al": -0.63, "As": -0.63, "Nb": -0.85, "B": -0.85}, "cells": [{"contact_face": "(010)", "contact_strains_percent": [-0.7, -2.4], "area_angstrom2": 91.1, "formula": "Al51As54B54Nb55", "electron_barrier_eV": 0.73, "hole_barrier_eV": 1.26, "interface_energy_J_per_m2": 1.68, "k_mesh": [4, 4, 1], "largest_force_eV_per_angstrom": 0.093, "relaxation_settled": true, "thickest_mixed_layer_angstrom": 0.2, "contact_atoms": 109, "contact_atoms_over_3.6_angstrom_from_the_semiconductors": 73, "structure_from_the_learned_potential": {"lattice_angstrom": [[8.028, 5.676, 0.0], [-8.028, 5.676, 0.0], [-0.172, 0.219, 39.663]], "species": ["Nb", "Nb", "Nb", "Nb", "Nb", "Nb", "Nb", "Nb", "Nb", "B", "B", "B", "B", "B", "B", "B", "B", "B", "B", "B", "B", "B", "B", "B", "B", "B", "B", "Nb", "Nb", "Nb", "Nb", "Nb", "Nb", "Nb", "Nb", "Nb", "As", "As", "Al", "Al", "Al", "As", "Al", "As", "As", "As", "As", "As", "As", "Al", "Al", "Al", "Al", "Al", "Al", "As", "Al", "Al", "As", "As", "As", "Al", "As", "Al", "As", "Al", "As", "Al", "As", "Al", "As", "Al", "As", "Al", "As", "Al", "As", "Al", "As", "Al", "As", "Al", "As", "Al", "As", "Al", "As", "Al", "As", "Al", "As", "Al", "As", "Al", "As", "Al", "As", "Al", "As", "Al", "As", "Al", "As", "Al", "As", "Al", "As", "Al", "As", "Al", "As", "Al", "As", "Al", "As", "Al", "As", "As", "As", "As", "As", "Al", "Al", "Al", "Al", "Al", "Al", "Al", "Al", "As", "As", "As", "As", "As", "As", "As", "Nb", "Al", "As", "Al", "Al", "As", "Nb", "Nb", "Nb", "Nb", "Nb", "Nb", "Nb", "Nb", "Nb", "B", "B", "B", "B", "B", "B", "B", "B", "B", "B", "B", "B", "B", "B", "B", "B", "B", "B", "Nb", "Nb", "Nb", "Nb", "Nb", "Nb", "Nb", "Nb", "Nb", "Nb", "Nb", "Nb", "Nb", "Nb", "Nb", "Nb", "Nb", "Nb", "B", "B", "B", "B", "B", "B", "B", "B", "B", "B", "B", "B", "B", "B", "B", "B", "B", "B", "Nb", "Nb", "Nb", "Nb", "Nb", "Nb", "Nb", "Nb", "Nb"], "cartesian_positions_angstrom": [[2.805, 9.369, -16.709], [-2.542, 5.602, -16.702], [1.914, 4.964, -16.692], [-7.0, 6.235, -16.691], [-0.771, 3.074, -16.689], [-1.66, 10.01, -16.679], [0.132, 7.486, -16.669], [4.6, 6.853, -16.671], [-4.337, 8.127, -16.647], [0.596, 9.698, -15.914], [-4.793, 5.904, -15.912], [-2.987, 3.384, -15.906], [-0.329, 5.287, -15.894], [2.365, 7.171, -15.891], [6.823, 6.552, -15.887], [1.461, 2.758, -15.885], [-2.099, 7.804, -15.864], [4.145, 4.647, -15.852], [-3.889, 4.638, -15.056], [-0.288, 10.972, -15.037], [0.554, 4.019, -15.025], [3.26, 5.918, -15.004], [1.484, 8.428, -14.959], [-3.001, 9.058, -14.923], [-1.208, 6.551, -14.929], [-5.684, 7.165, -14.928], [-2.1, 2.138, -14.928], [-3.466, 6.777, -14.121], [-0.718, 8.816, -14.098], [3.697, 8.148, -14.084], [-6.08, 4.929, -14.085], [1.035, 6.172, -14.081], [0.118, 1.828, -14.078], [-1.686, 4.372, -14.077], [5.548, 5.581, -14.07], [2.737, 3.748, -14.046], [-2.985, 8.93, -12.578], [3.356, 5.946, -12.499], [-5.698, 7.184, -12.464], [-1.226, 6.71, -12.425], [-2.078, 2.197, -12.412], [-0.168, 10.909, -12.377], [1.453, 8.255, -12.318], [-3.892, 4.613, -12.302], [0.347, 4.22, -12.229], [5.983, 7.238, -10.024], [-1.9, 6.863, -10.02], [-5.922, 7.004, -10.007], [1.818, 7.315, -9.964], [3.876, 5.978, -10.006], [-0.04, 11.478, -9.971], [-3.957, 5.541, -9.973], [0.129, 5.502, -9.959], [-2.0, 8.489, -8.094], [2.091, 2.814, -8.039], [4.028, 4.302, -8.154], [-2.003, 2.869, -7.977], [1.931, 8.591, -7.936], [-0.063, 9.978, -8.045], [-4.027, 4.207, -7.966], [0.069, 4.164, -7.96], [-4.014, 5.676, -6.021], [2.007, 7.095, -6.021], [0.0, 0.0, -6.021], [-2.007, 7.095, -6.021], [0.0, 5.676, -6.021], [-2.007, 1.419, -6.021], [4.014, 5.676, -6.021], [2.007, 1.419, -6.021], [-2.007, 8.514, -4.014], [-4.014, 4.257, -4.014], [2.007, 2.838, -4.014], [0.0, 9.934, -4.014], [2.007, 8.514, -4.014], [0.0, 4.257, -4.014], [-2.007, 2.838, -4.014], [4.014, 4.257, -4.014], [0.0, 0.0, -2.007], [-2.007, 7.095, -2.007], [4.014, 5.676, -2.007], [2.007, 1.419, -2.007], [-4.014, 5.676, -2.007], [2.007, 7.095, -2.007], [0.0, 5.676, -2.007], [-2.007, 1.419, -2.007], [2.007, 2.838, 0.0], [0.0, 9.934, 0.0], [-2.007, 2.838, 0.0], [4.014, 4.257, 0.0], [-2.007, 8.514, 0.0], [-4.014, 4.257, 0.0], [2.007, 8.514, 0.0], [0.0, 4.257, 0.0], [4.014, 5.676, 2.007], [2.007, 1.419, 2.007], [0.0, 5.676, 2.007], [-2.007, 1.419, 2.007], [0.0, 0.0, 2.007], [-2.007, 7.095, 2.007], [-4.014, 5.676, 2.007], [2.007, 7.095, 2.007], [-2.007, 2.838, 4.014], [4.014, 4.257, 4.014], [2.007, 8.514, 4.014], [0.0, 4.257, 4.014], [2.007, 2.838, 4.014], [0.0, 9.934, 4.014], [-2.007, 8.514, 4.014], [-4.014, 4.257, 4.014], [0.0, 5.676, 6.021], [-2.007, 1.419, 6.021], [-4.014, 5.676, 6.021], [2.007, 7.095, 6.021], [4.014, 5.676, 6.021], [2.007, 1.419, 6.021], [0.0, 0.0, 6.021], [-2.007, 7.095, 6.021], [0.043, 9.883, 7.982], [3.985, 4.236, 7.995], [-4.003, 4.244, 8.015], [-0.026, 4.277, 8.092], [-2.013, 8.572, 7.965], [1.979, 2.848, 8.018], [2.04, 8.498, 8.037], [-1.993, 2.813, 8.073], [-4.012, 5.771, 9.916], [0.066, 11.253, 9.969], [4.009, 5.601, 9.995], [-0.095, 5.826, 10.019], [-2.074, 7.281, 9.996], [6.057, 6.935, 10.028], [2.037, 7.057, 10.058], [-6.103, 7.199, 10.11], [-3.73, 4.378, 11.942], [0.204, 10.168, 12.282], [4.003, 4.64, 12.305], [1.276, 2.942, 12.403], [-2.356, 7.985, 12.389], [-0.393, 5.235, 12.428], [-1.323, 1.264, 12.436], [-5.006, 6.37, 12.472], [2.227, 7.434, 12.596], [2.581, 9.614, 14.018], [-0.021, 7.707, 14.043], [-2.663, 5.772, 14.053], [4.388, 7.004, 14.088], [1.787, 5.227, 14.093], [-1.845, 10.239, 14.096], [-7.178, 6.44, 14.13], [-4.508, 8.374, 14.154], [-0.945, 3.313, 14.162], [1.289, 2.989, 14.919], [-4.938, 6.134, 14.95], [-2.265, 8.022, 14.961], [6.638, 6.748, 14.973], [-3.18, 3.587, 14.984], [-0.478, 5.511, 15.047], [0.396, 9.901, 15.051], [2.186, 7.403, 15.046], [3.976, 4.879, 15.076], [-4.061, 4.865, 15.872], [-1.371, 6.77, 15.901], [0.412, 4.248, 15.916], [-2.292, 2.329, 15.92], [-5.838, 7.387, 15.919], [1.287, 8.652, 15.929], [-0.5, 11.169, 15.933], [-3.15, 9.284, 15.942], [3.084, 6.14, 15.957], [-3.597, 7.064, 16.694], [-0.045, 2.031, 16.699], [-0.936, 8.955, 16.706], [3.519, 8.349, 16.704], [-6.274, 5.176, 16.709], [2.624, 3.925, 16.716], [-1.838, 4.559, 16.719], [0.844, 6.457, 16.72], [5.316, 5.819, 16.73], [-5.837, 7.392, 18.553], [-0.486, 11.174, 18.565], [-3.165, 9.282, 18.568], [0.402, 4.238, 18.561], [-2.272, 2.347, 18.561], [3.081, 6.131, 18.57], [-1.38, 6.763, 18.569], [-4.056, 4.87, 18.561], [1.294, 8.654, 18.569], [-0.042, 2.031, 19.339], [5.309, 5.814, 19.347], [2.635, 3.922, 19.345], [-1.826, 4.554, 19.339], [3.525, 8.338, 19.339], [0.85, 6.447, 19.343], [-3.61, 7.079, 19.341], [-6.286, 5.186, 19.338], [-0.935, 8.968, 19.346], [-7.177, 6.448, 20.342], [-1.826, 10.229, 20.351], [-4.502, 8.338, 20.35], [-0.933, 3.293, 20.344], [4.418, 7.076, 20.35], [1.742, 5.185, 20.348], [-2.719, 5.817, 20.345], [2.635, 9.6, 20.343], [-0.043, 7.708, 20.352], [6.649, 6.761, 21.122], [3.972, 4.868, 21.131], [1.295, 2.978, 21.122], [-3.164, 3.607, 21.116], [2.19, 7.39, 21.124], [-0.488, 5.5, 21.121], [-4.947, 6.134, 21.12], [0.403, 9.916, 21.122], [-2.275, 8.024, 21.134]]}, "structure_relaxed_in_r2scan": {"lattice_angstrom": [[8.028, 5.676, 0.0], [-8.028, 5.676, 0.0], [-0.226, 0.303, 39.694]], "species": ["Nb", "Nb", "Nb", "Nb", "Nb", "Nb", "Nb", "Nb", "Nb", "B", "B", "B", "B", "B", "B", "B", "B", "B", "B", "B", "B", "B", "B", "B", "B", "B", "B", "Nb", "Nb", "Nb", "Nb", "Nb", "Nb", "Nb", "Nb", "Nb", "As", "As", "Al", "Al", "Al", "As", "Al", "As", "As", "As", "As", "As", "As", "Al", "Al", "Al", "Al", "Al", "Al", "As", "Al", "Al", "As", "As", "As", "Al", "As", "Al", "As", "Al", "As", "Al", "As", "Al", "As", "Al", "As", "Al", "As", "Al", "As", "Al", "As", "Al", "As", "Al", "As", "Al", "As", "Al", "As", "Al", "As", "Al", "As", "Al", "As", "Al", "As", "Al", "As", "Al", "As", "Al", "As", "Al", "As", "Al", "As", "Al", "As", "Al", "As", "Al", "As", "Al", "As", "Al", "As", "Al", "As", "As", "As", "As", "As", "Al", "Al", "Al", "Al", "Al", "Al", "Al", "Al", "As", "As", "As", "As", "As", "As", "As", "Nb", "Al", "As", "Al", "Al", "As", "Nb", "Nb", "Nb", "Nb", "Nb", "Nb", "Nb", "Nb", "Nb", "B", "B", "B", "B", "B", "B", "B", "B", "B", "B", "B", "B", "B", "B", "B", "B", "B", "B", "Nb", "Nb", "Nb", "Nb", "Nb", "Nb", "Nb", "Nb", "Nb", "Nb", "Nb", "Nb", "Nb", "Nb", "Nb", "Nb", "Nb", "Nb", "B", "B", "B", "B", "B", "B", "B", "B", "B", "B", "B", "B", "B", "B", "B", "B", "B", "B", "Nb", "Nb", "Nb", "Nb", "Nb", "Nb", "Nb", "Nb", "Nb"], "cartesian_positions_angstrom": [[2.871, 9.249, -16.722], [-2.461, 5.483, -16.713], [1.981, 4.85, -16.725], [-6.927, 6.114, -16.738], [-0.699, 2.958, -16.709], [-1.586, 9.888, -16.738], [0.203, 7.366, -16.678], [4.665, 6.749, -16.729], [-4.261, 7.992, -16.726], [0.654, 9.573, -15.926], [-4.71, 5.786, -15.938], [-2.917, 3.268, -15.918], [-0.248, 5.155, -15.872], [2.433, 7.059, -15.919], [6.883, 6.427, -15.938], [1.544, 2.637, -15.931], [-2.029, 7.687, -15.89], [4.219, 4.535, -15.939], [-3.814, 4.523, -15.044], [-0.227, 10.848, -15.068], [0.654, 3.878, -14.979], [3.333, 5.81, -15.054], [1.542, 8.304, -14.94], [-2.928, 8.947, -15.007], [-1.133, 6.432, -14.925], [-5.597, 7.041, -14.99], [-2.038, 2.009, -14.97], [-3.403, 6.707, -14.139], [-0.703, 8.719, -14.097], [3.771, 8.017, -14.102], [-6.023, 4.834, -14.115], [1.123, 6.05, -14.08], [0.197, 1.667, -14.166], [-1.613, 4.234, -14.058], [5.583, 5.447, -14.131], [2.895, 3.6, -14.16], [-2.951, 8.759, -12.419], [3.373, 5.729, -12.534], [-5.684, 7.242, -12.454], [-1.179, 6.67, -12.334], [-1.909, 2.118, -12.394], [-0.153, 10.839, -12.429], [1.399, 8.226, -12.335], [-3.897, 4.624, -12.36], [0.089, 4.56, -11.994], [5.96, 7.159, -10.03], [-2.047, 7.044, -9.942], [-5.954, 6.979, -10.014], [1.828, 7.371, -9.99], [3.826, 5.932, -10.057], [-0.049, 11.419, -9.997], [-3.967, 5.544, -9.976], [-0.016, 5.736, -9.842], [-2.075, 8.555, -8.034], [2.054, 2.818, -8.057], [3.963, 4.342, -8.125], [-2.006, 2.851, -8.004], [1.938, 8.605, -7.942], [-0.077, 9.969, -8.025], [-4.019, 4.206, -7.962], [0.035, 4.195, -7.974], [-4.014, 5.676, -6.021], [2.007, 7.095, -6.021], [0.0, 0.0, -6.021], [-2.007, 7.095, -6.021], [0.0, 5.676, -6.021], [-2.007, 1.419, -6.021], [4.014, 5.676, -6.021], [2.007, 1.419, -6.021], [-2.007, 8.514, -4.014], [-4.014, 4.257, -4.014], [2.007, 2.838, -4.014], [0.0, 9.934, -4.014], [2.007, 8.514, -4.014], [0.0, 4.257, -4.014], [-2.007, 2.838, -4.014], [4.014, 4.257, -4.014], [0.0, 0.0, -2.007], [-2.007, 7.095, -2.007], [4.014, 5.676, -2.007], [2.007, 1.419, -2.007], [-4.014, 5.676, -2.007], [2.007, 7.095, -2.007], [0.0, 5.676, -2.007], [-2.007, 1.419, -2.007], [2.007, 2.838, 0.0], [0.0, 9.934, 0.0], [-2.007, 2.838, 0.0], [4.014, 4.257, 0.0], [-2.007, 8.514, 0.0], [-4.014, 4.257, 0.0], [2.007, 8.514, 0.0], [0.0, 4.257, 0.0], [4.014, 5.676, 2.007], [2.007, 1.419, 2.007], [0.0, 5.676, 2.007], [-2.007, 1.419, 2.007], [0.0, 0.0, 2.007], [-2.007, 7.095, 2.007], [-4.014, 5.676, 2.007], [2.007, 7.095, 2.007], [-2.007, 2.838, 4.014], [4.014, 4.257, 4.014], [2.007, 8.514, 4.014], [0.0, 4.257, 4.014], [2.007, 2.838, 4.014], [0.0, 9.934, 4.014], [-2.007, 8.514, 4.014], [-4.014, 4.257, 4.014], [0.0, 5.676, 6.021], [-2.007, 1.419, 6.021], [-4.014, 5.676, 6.021], [2.007, 7.095, 6.021], [4.014, 5.676, 6.021], [2.007, 1.419, 6.021], [0.0, 0.0, 6.021], [-2.007, 7.095, 6.021], [0.038, 9.89, 7.98], [3.988, 4.238, 7.989], [-4.023, 4.258, 8.011], [-0.039, 4.292, 8.076], [-2.013, 8.569, 7.978], [1.972, 2.874, 8.01], [2.031, 8.492, 8.05], [-2.01, 2.838, 8.056], [-4.04, 5.788, 9.911], [0.02, 11.344, 9.918], [4.005, 5.602, 10.002], [-0.088, 5.8, 10.043], [-2.077, 7.268, 10.01], [6.008, 6.993, 9.983], [2.024, 7.038, 10.049], [-6.103, 7.232, 10.082], [-3.764, 4.388, 11.916], [0.113, 10.334, 12.211], [3.934, 4.633, 12.342], [1.312, 2.959, 12.418], [-2.407, 7.992, 12.381], [-0.416, 5.181, 12.463], [-1.33, 1.309, 12.378], [-5.016, 6.356, 12.473], [2.206, 7.422, 12.622], [2.61, 9.589, 14.023], [-0.012, 7.644, 14.088], [-2.644, 5.74, 14.053], [4.422, 6.965, 14.099], [1.785, 5.188, 14.115], [-1.812, 10.216, 14.096], [-7.17, 6.415, 14.14], [-4.498, 8.336, 14.175], [-0.911, 3.254, 14.176], [1.308, 2.948, 14.949], [-4.923, 6.108, 14.94], [-2.238, 7.979, 14.962], [6.668, 6.706, 14.996], [-3.161, 3.545, 14.956], [-0.449, 5.477, 15.06], [0.427, 9.857, 15.028], [2.208, 7.369, 15.041], [3.999, 4.831, 15.071], [-4.044, 4.831, 15.855], [-1.352, 6.73, 15.926], [0.424, 4.211, 15.942], [-2.268, 2.29, 15.912], [-5.822, 7.352, 15.927], [1.309, 8.619, 15.942], [-0.475, 11.129, 15.935], [-3.127, 9.249, 15.937], [3.11, 6.102, 15.955], [-3.581, 7.035, 16.693], [-0.026, 1.995, 16.719], [-0.92, 8.918, 16.714], [3.546, 8.314, 16.704], [-6.256, 5.143, 16.718], [2.643, 3.889, 16.735], [-1.828, 4.516, 16.713], [0.87, 6.421, 16.744], [5.336, 5.789, 16.741], [-5.818, 7.356, 18.565], [-0.468, 11.137, 18.571], [-3.148, 9.247, 18.574], [0.418, 4.201, 18.575], [-2.25, 2.313, 18.57], [3.1, 6.098, 18.571], [-1.359, 6.726, 18.57], [-4.037, 4.834, 18.564], [1.315, 8.618, 18.57], [-0.024, 1.996, 19.339], [5.33, 5.781, 19.342], [2.654, 3.888, 19.342], [-1.806, 4.521, 19.348], [3.543, 8.305, 19.344], [0.866, 6.41, 19.346], [-3.589, 7.042, 19.343], [-6.268, 5.149, 19.342], [-0.917, 8.932, 19.345], [-7.158, 6.413, 20.351], [-1.807, 10.195, 20.355], [-4.484, 8.303, 20.353], [-0.917, 3.259, 20.352], [4.438, 7.043, 20.356], [1.76, 5.152, 20.354], [-2.7, 5.779, 20.349], [2.653, 9.565, 20.354], [-0.024, 7.673, 20.358], [6.669, 6.73, 21.122], [3.991, 4.836, 21.122], [1.314, 2.944, 21.119], [-3.147, 3.574, 21.123], [2.204, 7.359, 21.129], [-0.473, 5.468, 21.132], [-4.924, 6.093, 21.114], [0.423, 9.876, 21.123], [-2.251, 7.985, 21.126]]}}, {"contact_face": "(110)", "contact_strains_percent": [3.5, -0.8], "area_angstrom2": 45.6, "formula": "Al26As28B24Nb30", "electron_barrier_eV": 0.99, "hole_barrier_eV": 1.0, "interface_energy_J_per_m2": 1.81, "k_mesh": [6, 4, 1], "largest_force_eV_per_angstrom": 0.048, "relaxation_settled": true, "thickest_mixed_layer_angstrom": 0.0, "contact_atoms": 54, "contact_atoms_over_3.6_angstrom_from_the_semiconductors": 40, "structure_from_the_learned_potential": {"lattice_angstrom": [[0.0, 5.676, 0.0], [-8.028, 0.0, 0.0], [1.354, 0.895, 41.128]], "species": ["Nb", "Nb", "Nb", "B", "B", "B", "B", "B", "B", "Nb", "Nb", "Nb", "Nb", "Nb", "Nb", "As", "Al", "As", "As", "Al", "As", "Al", "As", "Al", "Al", "Al", "As", "As", "Al", "As", "Al", "As", "Al", "As", "Al", "As", "Al", "As", "Al", "As", "Al", "As", "Al", "As", "Al", "As", "Al", "As", "Al", "As", "Al", "As", "Al", "As", "Al", "As", "As", "As", "Al", "Al", "Al", "As", "Al", "As", "Al", "As", "As", "Al", "As", "Nb", "Nb", "Nb", "Nb", "Nb", "Nb", "B", "B", "B", "B", "B", "B", "Nb", "Nb", "Nb", "Nb", "Nb", "Nb", "B", "B", "B", "B", "B", "B", "Nb", "Nb", "Nb", "Nb", "Nb", "Nb", "B", "B", "B", "B", "B", "B", "Nb", "Nb", "Nb"], "cartesian_positions_angstrom": [[-4.171, 1.61, -17.039], [-6.85, 5.384, -17.023], [-1.483, 3.504, -17.017], [-5.495, 3.454, -16.158], [-0.098, 1.567, -16.14], [-2.799, 5.328, -16.128], [-6.242, 1.696, -15.784], [-3.548, 3.599, -15.78], [-0.888, 5.47, -15.747], [-2.146, 1.634, -14.934], [-4.863, 5.397, -14.902], [-7.506, 3.496, -14.821], [-4.827, 2.574, -14.107], [-7.504, 0.654, -14.057], [-2.183, 4.438, -13.99], [-3.52, 0.795, -12.848], [-1.243, 2.247, -12.41], [-0.168, 4.583, -12.16], [-4.233, 4.115, -12.143], [-6.61, 2.544, -12.083], [-1.975, 1.474, -10.075], [-4.024, 5.712, -10.133], [-6.053, 1.419, -9.969], [-0.029, 5.698, -9.927], [-2.018, 2.837, -8.029], [-5.994, 2.857, -7.994], [-4.004, 4.291, -8.079], [-8.029, 4.218, -8.005], [-4.014, 0.0, -6.021], [-6.021, 1.419, -6.021], [0.0, 0.0, -6.021], [-2.007, 1.419, -6.021], [-2.007, 2.838, -4.014], [-4.014, 4.257, -4.014], [-6.021, 2.838, -4.014], [0.0, 4.257, -4.014], [0.0, 0.0, -2.007], [-2.007, 1.419, -2.007], [-4.014, 0.0, -2.007], [-6.021, 1.419, -2.007], [-6.021, 2.838, 0.0], [0.0, 4.257, 0.0], [-2.007, 2.838, 0.0], [-4.014, 4.257, 0.0], [-4.014, 0.0, 2.007], [-6.021, 1.419, 2.007], [0.0, 0.0, 2.007], [-2.007, 1.419, 2.007], [-2.007, 2.838, 4.014], [-4.014, 4.257, 4.014], [-6.021, 2.838, 4.014], [0.0, 4.257, 4.014], [0.0, 0.0, 6.021], [-2.007, 1.419, 6.021], [-4.014, 0.0, 6.021], [-6.021, 1.419, 6.021], [-4.018, 4.215, 8.003], [-8.022, 4.29, 8.078], [-1.984, 2.855, 7.994], [-6.036, 2.838, 8.026], [-4.051, 5.692, 9.925], [-2.048, 1.412, 9.973], [-8.041, 5.706, 10.137], [-5.996, 1.469, 10.07], [-2.591, 2.569, 12.074], [-0.208, 4.091, 12.13], [-4.207, 4.582, 12.164], [-5.262, 2.214, 12.409], [-7.563, 0.789, 12.856], [-6.213, 4.424, 13.989], [-3.506, 0.668, 14.055], [-0.834, 2.579, 14.118], [-3.505, 3.486, 14.804], [-0.841, 5.363, 14.898], [-6.14, 1.568, 14.925], [-4.783, 5.279, 15.743], [-7.435, 3.399, 15.773], [-2.105, 1.492, 15.788], [-5.541, 3.548, 16.106], [-2.881, 5.411, 16.123], [-0.192, 1.627, 16.171], [-6.853, 5.369, 17.022], [-4.17, 1.588, 17.024], [-1.505, 3.48, 17.029], [-6.826, 2.51, 17.942], [-4.154, 4.395, 17.92], [-1.48, 0.611, 17.946], [-5.446, 0.547, 18.842], [-2.773, 2.444, 18.844], [-0.093, 4.333, 18.845], [-3.551, 0.7, 19.21], [-0.871, 2.594, 19.213], [-6.223, 4.488, 19.209], [-2.167, 4.427, 20.115], [-7.518, 0.642, 20.118], [-4.843, 2.534, 20.111], [-7.496, 3.449, 21.011], [-4.821, 5.342, 21.01], [-2.145, 1.558, 21.011], [-6.115, 1.494, 21.912], [-3.44, 3.388, 21.909], [-0.761, 5.277, 21.917], [-4.219, 1.648, 22.278], [-1.538, 3.54, 22.28], [-6.892, 5.431, 22.282], [-2.833, 5.373, 23.186], [-0.156, 1.582, 23.194], [-5.514, 3.48, 23.183]]}, "structure_relaxed_in_r2scan": {"lattice_angstrom": [[0.0, 5.676, 0.0], [-8.028, 0.0, 0.0], [1.325, 0.882, 41.156]], "species": ["Nb", "Nb", "Nb", "B", "B", "B", "B", "B", "B", "Nb", "Nb", "Nb", "Nb", "Nb", "Nb", "As", "Al", "As", "As", "Al", "As", "Al", "As", "Al", "Al", "Al", "As", "As", "Al", "As", "Al", "As", "Al", "As", "Al", "As", "Al", "As", "Al", "As", "Al", "As", "Al", "As", "Al", "As", "Al", "As", "Al", "As", "Al", "As", "Al", "As", "Al", "As", "As", "As", "Al", "Al", "Al", "As", "Al", "As", "Al", "As", "As", "Al", "As", "Nb", "Nb", "Nb", "Nb", "Nb", "Nb", "B", "B", "B", "B", "B", "B", "Nb", "Nb", "Nb", "Nb", "Nb", "Nb", "B", "B", "B", "B", "B", "B", "Nb", "Nb", "Nb", "Nb", "Nb", "Nb", "B", "B", "B", "B", "B", "B", "Nb", "Nb", "Nb"], "cartesian_positions_angstrom": [[-4.123, 1.643, -17.075], [-6.803, 5.414, -17.065], [-1.441, 3.533, -17.052], [-5.455, 3.468, -16.191], [-0.046, 1.591, -16.184], [-2.757, 5.351, -16.179], [-6.196, 1.736, -15.814], [-3.504, 3.624, -15.804], [-0.842, 5.5, -15.791], [-2.121, 1.653, -14.988], [-4.84, 5.439, -14.965], [-7.496, 3.562, -14.926], [-4.792, 2.628, -14.098], [-7.468, 0.705, -14.086], [-2.149, 4.497, -14.003], [-3.51, 0.827, -12.893], [-1.169, 2.188, -12.392], [-0.144, 4.554, -12.191], [-4.183, 4.15, -12.116], [-6.601, 2.506, -12.084], [-2.034, 1.453, -10.078], [-4.059, 5.677, -10.076], [-6.082, 1.396, -9.95], [-0.072, 5.684, -9.963], [-2.028, 2.83, -8.038], [-6.026, 2.848, -8.001], [-4.023, 4.267, -8.046], [-8.051, 4.225, -8.01], [-4.014, 0.0, -6.021], [-6.021, 1.419, -6.021], [0.0, 0.0, -6.021], [-2.007, 1.419, -6.021], [-2.007, 2.838, -4.014], [-4.014, 4.257, -4.014], [-6.021, 2.838, -4.014], [0.0, 4.257, -4.014], [0.0, 0.0, -2.007], [-2.007, 1.419, -2.007], [-4.014, 0.0, -2.007], [-6.021, 1.419, -2.007], [-6.021, 2.838, 0.0], [0.0, 4.257, 0.0], [-2.007, 2.838, 0.0], [-4.014, 4.257, 0.0], [-4.014, 0.0, 2.007], [-6.021, 1.419, 2.007], [0.0, 0.0, 2.007], [-2.007, 1.419, 2.007], [-2.007, 2.838, 4.014], [-4.014, 4.257, 4.014], [-6.021, 2.838, 4.014], [0.0, 4.257, 4.014], [0.0, 0.0, 6.021], [-2.007, 1.419, 6.021], [-4.014, 0.0, 6.021], [-6.021, 1.419, 6.021], [-4.041, 4.218, 8.006], [-8.041, 4.269, 8.05], [-2.013, 2.845, 7.998], [-6.049, 2.829, 8.036], [-4.102, 5.678, 9.953], [-2.081, 1.388, 9.944], [-8.081, 5.671, 10.087], [-6.058, 1.449, 10.079], [-2.585, 2.515, 12.071], [-0.146, 4.101, 12.096], [-4.198, 4.523, 12.174], [-5.197, 2.14, 12.399], [-7.561, 0.798, 12.882], [-6.186, 4.447, 13.979], [-3.434, 0.674, 14.05], [-0.817, 2.607, 14.106], [-3.475, 3.489, 14.925], [-0.816, 5.382, 14.958], [-6.133, 1.578, 14.964], [-4.756, 5.314, 15.769], [-7.414, 3.427, 15.787], [-2.074, 1.539, 15.809], [-5.528, 3.578, 16.134], [-2.875, 5.443, 16.17], [-0.188, 1.667, 16.199], [-6.828, 5.399, 17.042], [-4.149, 1.617, 17.044], [-1.487, 3.512, 17.052], [-6.809, 2.54, 17.957], [-4.148, 4.43, 17.952], [-1.471, 0.642, 17.973], [-5.431, 0.579, 18.847], [-2.759, 2.471, 18.852], [-0.073, 4.361, 18.847], [-3.538, 0.729, 19.232], [-0.858, 2.62, 19.231], [-6.212, 4.516, 19.23], [-2.149, 4.447, 20.11], [-7.505, 0.664, 20.11], [-4.827, 2.551, 20.108], [-7.483, 3.48, 21.028], [-4.807, 5.369, 21.024], [-2.131, 1.584, 21.026], [-6.106, 1.517, 21.908], [-3.426, 3.412, 21.903], [-0.755, 5.301, 21.915], [-4.212, 1.669, 22.289], [-1.527, 3.564, 22.289], [-6.878, 5.455, 22.288], [-2.826, 5.393, 23.174], [-0.146, 1.6, 23.187], [-5.501, 3.497, 23.168]]}}], "notes_on_the_results": {"notes": ["in cell 2 the two interfaces together are rich in the semiconductor's anions, as the search could choose among a face's endings and add atoms; a real contact with fewer to draw on could have another barrier", "the search could add or remove atoms at the chemical potentials given, as if from a reservoir, and the interface energy includes what that gained; had the two crystals been their only source, with pure elements left over, the same cells would give 2.42 J/m², or less if those elements reacted in turn"]}, "run_times": ["structure search with the learned potential PET-MAD, 6 runs (108 to 232 atoms): 424 to 1,581 s each on 16 vCPUs (AMD EPYC, Intel Xeon).", "r²SCAN relaxation in our DFT code, 2 runs (108 to 214 atoms): 101 to 537 s each on 16 vCPUs (AMD EPYC).", "r²SCAN single point in our DFT code (214 atoms): 1,240 s on 60 vCPUs (Intel Xeon).", "r²SCAN single point in our DFT code (108 atoms): 138 s on 16 vCPUs (AMD EPYC)."]}